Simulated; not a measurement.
{"formula": "Sr2TiO4", "space_group": "I4/mmm", "property": "the optical frequencies, with the atoms that move in each", "method": {"name": "lattice dynamics at Γ, starting from the crystal as relaxed in SCAN", "program": "VASP 6.6.1", "run_in": "SCAN", "as_run": ["VASP calculated the vibrations at Γ from displacements in SCAN, for the relaxed crystal."], "in_general": "The harmonic frequencies at the zone centre of the primitive cell are calculated in the ground state's own method and magnetic order, for a metal or an insulator. They leave out the longitudinal shift, anharmonicity and the rest of the zone, so they can't show that a crystal is stable. Against 15 or more crystals' measurements, r²SCAN's and HSE06's highest frequency was typically 2 or 3% off, more if soft. Our DFT code gives the force constants, or VASP the forces on displaced atoms, from which our own scripts take them. The scripts impose the crystal's symmetry and the acoustic sum rule, and find the modes."}, "notes": ["VASP calculated the vibrations at Γ from displacements in SCAN, for the relaxed crystal."], "values": {"lowest_optical_vibration_at_Γ_in_cm⁻¹": 121, "highest_vibration_at_Γ_without_the_longitudinal_shift_in_cm⁻¹": 573}, "structure": {"cell": {"a": 3.876, "c": 12.569}, "sites": [["Sr", "4e", 0, 0, 0.3546], ["Ti", "2a", 0, 0, 0], ["O", "4c", 0, 0.5, 0], ["O", "4e", 0, 0, 0.158]], "relaxed_in": "SCAN", "starting_structure": "a measured one from the Crystallography Open Database"}, "notes_on_the_results": {"notes": ["Optical vibrations at Γ in cm⁻¹, each with the element that has the largest share of its kinetic energy: 121 (×2, 100% Sr), 149 (×2, 76% O), 198 (×2, 83% Ti), 209 (100% Sr), 224 (38% Sr), 248 (×2, 99% O), 283 (×2, 100% O), 314 (100% O), 364 (52% Ti), 496 (93% O), 556 (×2, 100% O), 573 (100% O). In a polar crystal these are the transverse frequencies.", "Each element's frequency in cm⁻¹, if one of its atoms moved in every primitive cell, all in step, with the other atoms held, as a root mean square over sites and directions: Sr 140, Ti 234 and O 373. That leaves out the forces between an atom and its own copies, the nearest 3.9 Å away, so an atom that moved alone could be far faster. The root mean square of all the frequencies at Γ, with the three acoustic ones as zero, is 305 cm⁻¹."]}, "run_times": {"this_calculation": ["VASP, SCAN forces in one displaced cell for Γ phonons, 16 runs (7 atoms, 147 k-points): 56 to 94 s each on 16 vCPUs (AMD EPYC), summing to 19 min."]}}